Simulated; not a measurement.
{"series": "Binding of C₂O₄²⁻, to give M(I) with 1 × oxalate, at a net charge of −1", "what_changes": "the element M", "about": "These values are gathered from the members' own records, and the series may have further members that aren't given here. A pair of members is compared in the methods that have both. The methods disagree on it if two put it in opposite orders, each by more than any stated margin, and it's otherwise too close to tell if one is within that margin. Signs are counted likewise. A percentage is null where the mean size is within the margin. Agreement between methods doesn't show that they're right.", "quantities": [{"quantity": "log₁₀ K of binding, with 12 outer waters", "methods_and_checks": ["Single points in def2-TZVPD and SMD water, with any CCSD(T) in a local approximation (DLPNO) and near its basis limit, on B3LYP-D4's structures and vibrations of the lowest forms that a learned potential proposed, at 25 °C. Any CCSD(T) has ωB97M-V's outer waters. All methods share their arrangements, which scatter by about 6 kJ/mol a solute, so small differences between members may be chance. Against 553 binding constants that were measured, or follow from measured constants, ωB97M-V's values with 12 outer waters were 2.5 powers of ten off on average (50% of their mean size), with a mean error of +1.8. The other methods' average misses were: PBE0-D3(BJ) 3.3, r²SCAN-D4 2.9, CCSD(T) 2.5 (on 131). Between like-charged cases that differ only in the ion or the ligand, the 2741 changes were off by 67% of their measured mean size, and 92% of the 1754 of a power of ten or more had the right sign. Within one oxidation state, the 2708 changes were off by 67% of their measured mean size, and 92% of the 1736 of a power of ten or more had the right sign. The check of ωB97M-V, whose marks were 2 powers of ten, 50% and 85%, was missed."], "members": [{"member": "Cu", "note": "[Cu(H₂O)₄]⁺ + C₂O₄²⁻ ⇌ [Cu(C₂O₄)(H₂O)]⁻ + 3 H₂O.", "ωB97M-V": 2.7, "PBE0-D3(BJ)": 3.9, "r²SCAN-D4": 3.8, "CCSD(T)": 5.7}, {"member": "Ag", "note": "[Ag(H₂O)₄]⁺ + C₂O₄²⁻ ⇌ [Ag(C₂O₄)(H₂O)₂]⁻ + 2 H₂O. Its record lists a doubt.", "ωB97M-V": -0.8, "PBE0-D3(BJ)": -0.2, "r²SCAN-D4": -1.2}, {"member": "Au", "note": "[Au(H₂O)₂]⁺ + C₂O₄²⁻ ⇌ [Au(C₂O₄)(H₂O)]⁻ + H₂O.", "ωB97M-V": 4.0, "PBE0-D3(BJ)": 4.2, "r²SCAN-D4": 4.2, "CCSD(T)": 6.3}], "agreement": {"margin": 0.5, "all methods": {"on_each_member's_sign": {"agree": 2, "disagree": 0, "too_close_to_tell": 1}, "on_each_pair's_order": {"agree": 2, "disagree": 0, "too_close_to_tell": 1}}, "PBE0-D3(BJ) against ωB97M-V": {"on_each_member's_sign": {"agree": 2, "disagree": 0, "too_close_to_tell": 1}, "on_each_pair's_order": {"agree": 2, "disagree": 0, "too_close_to_tell": 1}, "mean_difference": 0.667, "mean_absolute_difference_as_percent_of_the_mean_size": 26.7, "mean_absolute_difference_in_changes_between_members_as_percent_of_their_mean_size": 20.8}, "r²SCAN-D4 against ωB97M-V": {"on_each_member's_sign": {"agree": 3, "disagree": 0}, "on_each_pair's_order": {"agree": 2, "disagree": 0, "too_close_to_tell": 1}, "mean_difference": 0.3, "mean_absolute_difference_as_percent_of_the_mean_size": 22.7, "mean_absolute_difference_in_changes_between_members_as_percent_of_their_mean_size": 31.2}, "CCSD(T) against ωB97M-V": {"on_each_member's_sign": {"agree": 2, "disagree": 0}, "on_each_pair's_order": {"agree": 1, "disagree": 0}, "mean_difference": 2.65, "mean_absolute_difference_as_percent_of_the_mean_size": 79.1, "mean_absolute_difference_in_changes_between_members_as_percent_of_their_mean_size": 53.8}}}, {"quantity": "log₁₀ K of binding, with no outer waters", "methods_and_checks": ["Single points in def2-TZVPD and SMD water, with any CCSD(T) in a local approximation (DLPNO) and near its basis limit, on B3LYP-D4's structures and vibrations of the lowest forms that a learned potential proposed, at 25 °C. Each species' form was chosen by ωB97M-V, allowing for outer waters, and so needn't be its lowest without them, or in another method. Against 553 binding constants that were measured, or follow from measured constants, ωB97M-V's values with no outer waters were 9.3 powers of ten off on average (185% of their mean size), with a mean error of +9.3. The other methods' average misses were: PBE0-D3(BJ) 10.0, r²SCAN-D4 10.1, LC-ωPBE-D3(BJ) 10.4, CCSD(T) 9.1 (on 188). Between like-charged cases that differ only in the ion or the ligand, the 2741 changes were off by 121% of their measured mean size, and 93% of the 1754 of a power of ten or more had the right sign. Within one oxidation state, the 2708 changes were off by 120% of their measured mean size, and 93% of the 1736 of a power of ten or more had the right sign. The check of ωB97M-V, whose marks were 2 powers of ten, 50% and 85%, was missed."], "members": [{"member": "Cu", "note": "[Cu(H₂O)₄]⁺ + C₂O₄²⁻ ⇌ [Cu(C₂O₄)(H₂O)]⁻ + 3 H₂O.", "ωB97M-V": 10.6, "PBE0-D3(BJ)": 10.5, "r²SCAN-D4": 11.5, "LC-ωPBE-D3(BJ)": 11.7, "CCSD(T)": 13.5}, {"member": "Ag", "note": "[Ag(H₂O)₅]⁺ + C₂O₄²⁻ ⇌ [Ag(C₂O₄)(H₂O)₂]⁻ + 3 H₂O. Its record lists a doubt.", "ωB97M-V": 7.5, "PBE0-D3(BJ)": 7.4, "r²SCAN-D4": 7.5, "LC-ωPBE-D3(BJ)": 8.4, "CCSD(T)": 9.3}, {"member": "Au", "note": "[Au(H₂O)₂]⁺ + C₂O₄²⁻ ⇌ [Au(C₂O₄)(H₂O)]⁻ + H₂O.", "ωB97M-V": 9.8, "PBE0-D3(BJ)": 10.8, "r²SCAN-D4": 12.1, "LC-ωPBE-D3(BJ)": 9.7, "CCSD(T)": 12.1}], "agreement": {"margin": 0.5, "all methods": {"on_each_member's_sign": {"agree": 3, "disagree": 0}, "on_each_pair's_order": {"agree": 2, "disagree": 1}}, "PBE0-D3(BJ) against ωB97M-V": {"on_each_member's_sign": {"agree": 3, "disagree": 0}, "on_each_pair's_order": {"agree": 2, "disagree": 0, "too_close_to_tell": 1}, "mean_difference": 0.267, "mean_absolute_difference_as_percent_of_the_mean_size": 4.3, "mean_absolute_difference_in_changes_between_members_as_percent_of_their_mean_size": 35.5}, "r²SCAN-D4 against ωB97M-V": {"on_each_member's_sign": {"agree": 3, "disagree": 0}, "on_each_pair's_order": {"agree": 2, "disagree": 1}, "mean_difference": 1.07, "mean_absolute_difference_as_percent_of_the_mean_size": 11.5, "mean_absolute_difference_in_changes_between_members_as_percent_of_their_mean_size": 74.2}, "LC-ωPBE-D3(BJ) against ωB97M-V": {"on_each_member's_sign": {"agree": 3, "disagree": 0}, "on_each_pair's_order": {"agree": 3, "disagree": 0}, "mean_difference": 0.633, "mean_absolute_difference_as_percent_of_the_mean_size": 7.5, "mean_absolute_difference_in_changes_between_members_as_percent_of_their_mean_size": 38.7}, "CCSD(T) against ωB97M-V": {"on_each_member's_sign": {"agree": 3, "disagree": 0}, "on_each_pair's_order": {"agree": 3, "disagree": 0}, "mean_difference": 2.33, "mean_absolute_difference_as_percent_of_the_mean_size": 25.1, "mean_absolute_difference_in_changes_between_members_as_percent_of_their_mean_size": 35.5}}}, {"quantity": "the product's shortest bond from the centre to that ligand, in Å", "methods_and_checks": ["B3LYP-D4 in C-PCM water, with no outer waters. Each species' form was chosen by ωB97M-V, allowing for outer waters, and so needn't be its lowest without them, or in another method."], "members": [{"member": "Cu", "note": "In [Cu(C₂O₄)(H₂O)]⁻.", "B3LYP-D4": 1.97}, {"member": "Ag", "note": "In [Ag(C₂O₄)(H₂O)₂]⁻.", "B3LYP-D4": 2.341}, {"member": "Au", "note": "In [Au(C₂O₄)(H₂O)]⁻.", "B3LYP-D4": 2.03}]}]}